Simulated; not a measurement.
{"formula": "ScMnFe", "space_group": "Imma", "property": "Bader charges", "method": {"name": "r²SCAN, with Bader's analysis of the density", "program": "our DFT code", "known_error": "In our tests on over 100 crystals, our DFT code's and VASP's mean charges of an element differed by 0.01 e in the median, and by about 0.3 e at most, in perchlorates, where our DFT code's match a calculation with all the electrons."}, "notes": ["A Bader charge is not an oxidation state: in a salt it's usually smaller, and in an alloy it also counts how the atoms share the space.", "Our own script averages the atoms' charges, and gives any maximum of the density on a bond between two like atoms of a non-metal or metalloid to those atoms.", "Electrons between the atoms, as in an electride, count as an atom's unless the density has a maximum there.", "The remaining notes are on the crystal's structure and ground state.", "r²SCAN puts the magnetic metals Cr, Fe and Co too low in energy beside many of their compounds, so one that has been made can seem unstable, most of all where that element is among its competing phases.", "r²SCAN can give a metal moments that are too large, or that the real one lacks, and can choose the wrong order.", "r²SCAN's large moments on Mn made several metals' volumes over 5% too large in our tests."], "caution": "The crystal's structure or ground state is in some doubt; see the notes after the results.", "structure": {"cell": {"a": 5.038, "b": 5.055, "c": 7.321}, "sites": [["Sc", "4e", 0, 0.25, 0.626], ["Mn", "4c", 0.25, 0.25, 0.25], ["Fe", "4a", 0, 0, 0]], "relaxed_in": "r²SCAN", "starting_structure": "a calculated one from the Alexandria database"}, "values": {"mean_charges_e": {"Sc": 1.44, "Mn": -0.54, "Fe": -0.9}, "mean_basin_volumes_Å3": {"Sc": 11.5, "Mn": 17.1, "Fe": 17.9}}, "ground_state": {"method": "r²SCAN", "program": "our DFT code", "energy_above_hull_meV_per_atom": 91, "magnetic_order": "antiferromagnetic"}, "notes_on_the_results": {"notes": ["The remaining notes are on the crystal's structure and ground state.", "In its magnetic order, a distortion shifts atoms by up to 0.08 Å, which is averaged out in the structure that is given."]}, "run_times": {"this_property": ["Our DFT code, r²SCAN single point with Bader charges (12 atoms, 500 k-points, spin-polarised): 59 s on 16 vCPUs (AMD EPYC)."]}}